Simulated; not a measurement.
{"film": "amorphous In–Ga–Zn oxide (In:Ga:Zn = 1:3:2)", "defect": "one H in an oxygen vacancy", "method": "Plane-wave PAW DFT in VASP 6.6.1, with the potentials In_d, Ga_d_GW, Zn, O and H, at 450 eV, in a periodic amorphous cell of about 72 metal atoms, made self-consistent at the one k-point (¼, ¼, ¼). Each run begins with a rough one in PBEsol, which in a charged cell gives a BRMIX warning, as it starts from neutral atoms. Every run is a single point at a structure that r²SCAN relaxed in our DFT code, in a cell that a learned potential had quenched. A defect's structure is a minimum from a search about one site. It needn't be the lowest there, nor its charge the stable one. The cell has one defect for about 100 O, and a uniform background cancels any charge. Its O are matched to the perfect film's by the least movement, which also names any vacant site, and a distance from the defect is from the nearest of that site and its H. r²SCAN and LAK are meta-GGAs, and HSE06 is a screened hybrid. A quadrupole coupling, as NMR sees it, is C_Q = eQV_zz/h, where V_zz is the largest principal value in size of the electric field gradient at the nucleus, with the atoms at rest and no spin. η is that tensor's asymmetry, from 0 to 1, and near 1 the sign of C_Q means little. Q is 2.85783 for ²H, −25.58 for ¹⁷O, 772 for ¹¹⁵In, 107 for ⁷¹Ga and 122 for ⁶⁷Zn, in mb (Pyykkö, Mol. Phys. 116, 1328, 2018), the last good to 8%. The cores are frozen, so their polarisation is left out. The atoms described are any H, any hydroxyl's O, the nearest metal to any H on metal and, where electrons are trapped, the nearby metal or pair of metals whose spheres gain most s electrons in r²SCAN. Beside an H, those must also match the metals that hold the electrons in our DFT code. If that leaves no O or no metal, the most changed one is added, which is that within 4 Å whose 1s level the defect moves most, up or down. In, Ga and Zn count as bonded to O within 2.65, 2.35 and 2.5 Å, and to H within 2.45, 2.2 and 2.25, and H to O within 1.3.", "film's_making": "The film is modelled by 8 cubic, periodic and stoichiometric cells of 168 atoms, with no surface and no hydrogen of their own. A learned potential cooled each from a melt, at 10 K/ps from 1,900 to 700 K, at no pressure. r²SCAN relaxed the cells to zero pressure, though a cube keeps a shear stress of about 1 GPa, and aged them: it put a vacancy (neutral, and +2) or a proton at each O, or a hydride beside each metal atom, relaxed, undid that and relaxed again, and kept any form that was over 0.04 eV lower with no O–O or metal–metal bond. A wider search can still find lower ones. A sputtered or ALD film isn't made so, and its structure may differ.", "known_errors": "Against PySCF's r²SCAN with all electrons in 11 small molecules, the gradients at In, Ga and Zn were on average 10 to 12% too small with the usual potentials, and 2 to 4% with semicore ones, which free the next s and p shells. With either they were about 4% too small at O, and 3% too large at H. In four cells of amorphous InGaZnO₄, semicore potentials raised In's by 10%, Ga's by 9% and Zn's by 4%. No value here is corrected for that. In five defects' cells with the usual potentials, a cutoff of 600 eV or four k-points moved an element's in r²SCAN by under 1% on average. No larger cell was tried, and no second code has repeated a film.", "lab_check": "Against seven measured couplings of Zn, Ga and O in crystalline oxides and hydroxides, r²SCAN's median miss was 20%, which misses our bar of 15%, LAK's 20% and HSE06's 18%. r²SCAN's were 20 to 26% too small at three Ga, 43% at the one Zn, and up to 17% too large at three O. With semicore potentials, which we tried afterwards, its median miss was 18%. We found none at In or H, or in a film.", "series": "Quadrupole couplings: single H atoms in oxygen vacancies in amorphous In–Ga–Zn oxide (In:Ga:Zn = 1:3:2)", "cell": {"name": "cell 4, site 126", "atoms_with_no_defect": "In12 Ga36 Zn24 O96", "side_Å": 12.92, "film's_density_g/cm³": 5.48}, "charge": "+1", "hydrogen_is": "H on metal", "metals_about_the_vacant_site_in_the_perfect_film": "InGaZn2", "atoms_within_4_Å_of_the_defect_or_described_below,_by_their_numbers_in_this_cell,_xyz_in_Å": "the vacant site: -0.73 -0.21 0.40; H 167: 0.00 0.00 0.00; Zn 67: 0.88 -0.79 1.19; O 76: -1.60 -1.78 0.56; Ga 37: -1.31 -0.99 -1.16; In 10: -0.21 2.09 0.30; O 133: -0.57 1.44 2.27; O 90: 1.52 1.91 -0.83; Zn 64: -2.67 -1.02 1.92; O 127: -1.40 0.58 -2.16; O 98: -0.14 -2.27 -1.79; O 139: 2.10 -2.00 0.28; O 93: -2.16 2.27 -0.27; O 163: 2.18 0.77 1.86; O 138: 0.61 -1.92 2.74; Ga 12: 1.65 -2.33 -1.51; O 149: -2.99 -1.59 -1.76; Ga 43: 2.85 1.89 0.42; O 162: -3.44 0.77 2.31; O 158: 2.53 -0.94 -2.33; Ga 23: -3.57 1.95 0.94; Zn 51: -1.89 -3.60 -0.15; Ga 39: 1.02 1.49 3.17; Zn 55: -1.99 1.18 3.58; O 84: -1.96 -0.89 3.84; Zn 63: -0.01 -3.62 2.16", "nuclei": [{"nucleus": "²H of atom 167", "is": "an H on metal", "neighbours_(and_how_many_O_each_metal_has)": "Zn at 1.67 Å (3 O), Ga at 2.01 Å (4 O), In at 2.12 Å (4 O); nearest O at 2.46 and 2.57 Å", "C_Q_MHz": {"r²SCAN": -0.042, "LAK": -0.043, "HSE06": -0.044}, "η": {"r²SCAN": 0.89, "LAK": 0.85, "HSE06": 0.9}}, {"nucleus": "¹⁷O of atom 149", "is": "the most changed O within 4 Å", "neighbours_(and_how_many_O_each_metal_has)": "Ga at 1.88 Å (4 O), Ga at 1.90 Å (4 O), Zn at 1.96 Å (4 O)", "from_the_defect_Å": 3.41, "in_the_perfect_film": "Ga at 1.86 Å (4 O), Ga at 1.97 Å (4 O), Zn at 1.98 Å (4 O)", "moved_from_there_Å": 0.2, "in_the_perfect_film_in_r²SCAN": {"C_Q_MHz": 3.69, "η": 0.69}, "C_Q_MHz": {"r²SCAN": 3.68, "LAK": 3.5, "HSE06": 3.79}, "η": {"r²SCAN": 0.46, "LAK": 0.47, "HSE06": 0.46}}, {"nucleus": "⁶⁷Zn of atom 67", "is": "the nearest metal to an H on metal", "neighbours": "O at 1.94, 1.95 and 2.14 Å; H at 1.67 Å; nearest metal Ga at 3.02 Å", "from_the_defect_Å": 1.67, "in_the_perfect_film": "O at 1.92, 1.93, 2.00 and 2.06 Å; nearest metal Ga at 3.06 Å", "moved_from_there_Å": 0.13, "in_the_perfect_film_in_r²SCAN": {"C_Q_MHz": 10.9, "η": 0.28}, "C_Q_MHz": {"r²SCAN": -17.9, "LAK": -18.4, "HSE06": -18.8}, "η": {"r²SCAN": 0.88, "LAK": 0.87, "HSE06": 0.86}}], "other_atoms_within_4_Å": {"columns": "the atom (and its neighbours), its distance from the defect in Å, C_Q in MHz in the perfect film in r²SCAN, the same here in r²SCAN, LAK and HSE06, and η here in r²SCAN", "rows": ["O 76 (GaZn2, was GaZn3) 1.80 -2.03 4.38 4.26 4.48 0.21", "Ga 37 (4 O and 1 H, was 4 O) 1.83 16.2 14.7 14.9 15.3 0.88", "In 10 (4 O and 1 H, was 5 O) 2.12 -154 -219 -217 -230 0.27", "O 133 (InGaZn) 2.49 5.01 4.44 4.11 4.66 0.28", "O 90 (InGaZn) 2.57 4.96 5.60 5.32 5.75 0.21", "Zn 64 (4 O) 2.58 -32.3 26.1 26.5 26.5 0.85", "O 127 (InGa2) 2.64 5.37 5.57 5.30 5.75 0.85", "O 98 (Ga2Zn) 2.89 4.69 5.29 4.94 5.49 0.38", "O 139 (Ga2Zn) 2.91 4.76 4.73 4.44 4.90 0.76", "O 93 (In2GaZn) 2.94 -2.34 -2.95 -2.82 -3.11 0.91", "O 163 (Ga2Zn2) 2.97 -2.40 -2.61 -2.51 -2.73 0.33", "O 138 (GaZn2) 3.19 4.00 4.37 4.06 4.53 0.40", "Ga 12 (4 O) 3.22 13.5 14.9 14.8 15.4 0.24", "Ga 43 (4 O) 3.45 20.0 19.8 19.8 20.6 0.64", "O 162 (GaZn3) 3.45 2.70 -2.84 -2.72 -2.97 0.58", "O 158 (Ga2Zn) 3.56 5.68 5.75 5.38 5.95 0.68", "Ga 23 (4 O) 3.61 26.8 27.9 28.0 28.9 0.52", "Zn 51 (4 O) 3.62 34.5 17.6 18.0 17.9 0.67", "Ga 39 (4 O) 3.65 -14.0 -15.8 -15.6 -16.4 0.90", "Zn 55 (4 O) 3.69 -20.9 -22.0 -22.3 -22.9 0.79", "O 84 (InGaZn2) 3.71 2.57 -2.75 -2.61 -2.88 0.70", "Zn 63 (3 O, was 4 O) 3.90 18.0 53.5 54.4 53.8 0.29"]}, "run_times": ["r²SCAN ground state, with core levels and field gradients, in VASP, 2 runs (168 atoms): 640 to 820 s each on 16 vCPUs (Intel Xeon).", "LAK ground state, with core levels and field gradients, in VASP (168 atoms): 1,052 s on 16 vCPUs (AMD EPYC).", "HSE06 ground state, with core levels and field gradients, in VASP (168 atoms): 4,353 s on 16 vCPUs (Intel Xeon)."]}